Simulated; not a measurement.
{"formula": "CsGdFeO3", "space_group": "P2_1/m", "property": "Bader charges", "method": {"name": "r²SCAN+U (U = 2.5 eV on Fe), with Bader's analysis of the density", "program": "our DFT code", "known_error": "In our tests on over 100 crystals, our DFT code's and VASP's mean charges of an element differed by 0.01 e in the median, and by about 0.3 e at most, in perchlorates, where our DFT code's match a calculation with all the electrons."}, "notes": ["A Bader charge is not an oxidation state: in a salt it's usually smaller, and in an alloy it also counts how the atoms share the space.", "Our own script averages the atoms' charges, and gives any maximum of the density on a bond between two like atoms of a non-metal or metalloid to those atoms.", "The remaining notes are on the crystal's structure and ground state.", "In our tests on oxides, the gap in r²SCAN with a U missed measured ones by 0.5 eV on average, and was about as often too wide as too narrow.", "r²SCAN+U can choose the wrong magnetic order, or give one to a crystal that really has none.", "With a U, an order of the d orbitals can distort a crystal far more than it really does."], "caution": "The crystal's structure or ground state is in some doubt; see the notes after the results.", "structure": {"cell": {"a": 3.614, "b": 9.332, "c": 6.95, "beta": 104.91}, "sites": [["Cs", "2e", 0.2598, 0.25, 0.5253], ["Gd", "2a", 0, 0, 0], ["Fe", "2e", 0.5353, 0.25, 0.0627], ["O", "2e", 0.949, 0.25, 0.9158], ["O", "4f", 0.4036, 0.5643, 0.7996]], "relaxed_in": "r²SCAN+U (U = 2.5 eV on Fe)", "starting_structure": "a calculated one from the Open Quantum Materials Database"}, "values": {"mean_charges_e": {"Cs": 0.84, "Gd": 2.06, "Fe": 1.27, "O": -1.39}, "mean_basin_volumes_Å3": {"Cs": 35.2, "Gd": 15.1, "Fe": 11.1, "O": 17.2}}, "ground_state": {"method": "r²SCAN+U", "program": "our DFT code", "energy_above_hull_meV_per_atom": 163, "magnetic_order": "antiferromagnetic", "kind_of_order_is_decided_in_this_method": false}, "notes_on_the_results": {"notes": ["The remaining notes are on the crystal's structure and ground state.", "The crystal's structure is within 0.1 Å of space group Cmcm.", "The crystal's relaxation began in space group Cmcm with 12 atoms in the primitive cell, and didn't keep that symmetry.", "Started from a learned potential's guess instead, DFT relaxes the crystal into another form, with space group Cmcm and 19.03 Å³ per atom, which is 55 meV per atom lower, and which the energy above the hull doesn't count.", "In rougher runs, whose k-points may differ, another magnetic order lies only 2.8 meV per Gd or Fe atom above the one that is given, and has a gap in r²SCAN+U that is about 0.9 eV narrower."]}, "run_times": {"this_property": ["Our DFT code, r²SCAN+U single point with Bader charges (24 atoms, 90 k-points, spin-polarised): 45 s on 16 vCPUs (Intel Xeon)."]}}